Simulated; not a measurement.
{"formula": "Sr3Au4In2Ga2", "space_group": "P-3m1", "property": "electric field gradients and quadrupole couplings", "method": {"name": "r²SCAN", "program": "dft", "known_error": "These runs use's own PAW data, which differ from the ground state's."}, "notes": ["The gradients are for atoms at rest. Vzz is the tensor's principal value of largest size. A coupling is the size of eQVzz/h, for the isotope's tabulated quadrupole moment Q (Stone, IAEA, INDC(NDS)-0833, 2021). A site's number counts its element's sites in the structure's order.", "Spin–orbit coupling is left out, which can move the gradients at and beside Au and In. In our tests it moved some heavy elements' by next to nothing, and Bi's in Bi₂Se₃ by over half."], "caution": "Some of these results are doubtful; see the notes after them.", "structure": {"cell": {"a": 4.621, "c": 15.337}, "sites": [["Sr", "1a", 0, 0, 0], ["Sr", "2c", 0, 0, 0.2667], ["Au", "2d", "1/3", "2/3", 0.1316], ["Au", "2d", "1/3", "2/3", 0.6162], ["In", "2d", "1/3", "2/3", 0.4339], ["Ga", "2d", "1/3", "2/3", 0.8633]], "relaxed_in": "r²SCAN", "starting_structure": "a calculated one from the Alexandria database"}, "values": {"sites": {"Sr1": {"Vzz_1e21_V_per_m2": -2.25, "asymmetry": 0.0, "isotope": "87Sr", "quadrupole_coupling_size_MHz": 16.6, "highest_NQR_line_MHz": 2.76}, "Sr2": {"Vzz_1e21_V_per_m2": 0.42, "asymmetry": 0.0, "isotope": "87Sr", "quadrupole_coupling_size_MHz": 3.07, "highest_NQR_line_MHz": 0.511}, "Au1": {"Vzz_1e21_V_per_m2": 36.5, "asymmetry": 0.0, "Vzz_axis": "along c", "isotope": "197Au", "quadrupole_coupling_size_MHz": 483, "highest_NQR_line_MHz": 241}, "Au2": {"Vzz_1e21_V_per_m2": 5.04, "asymmetry": 0.0, "Vzz_axis": "along c (towards a neighbouring In)", "isotope": "197Au", "quadrupole_coupling_size_MHz": 66.6, "highest_NQR_line_MHz": 33.3}, "In": {"Vzz_1e21_V_per_m2": null}, "Ga": {"Vzz_1e21_V_per_m2": 11.8, "asymmetry": 0.0, "isotope": "69Ga", "quadrupole_coupling_size_MHz": 48.8, "highest_NQR_line_MHz": 24.4}}}, "ground_state": {"method": "r²SCAN", "program": "dft", "energy_above_hull_meV_per_atom": 67, "magnetic_order": "none"}, "notes_on_the_results": {"notes": ["In 10²¹ V/m², Vzz comes out as +0.62 (asymmetry 0.00) at In. That isn't given as a value, since it changes much with the k-points.", "By Löwdin's projections in the DFT code, Au1's d orbitals hold 9.61 electrons, and dxy + dx²−y² − (dxz + dyz)/2 − dz² is −0.06, with z along the axis of Vzz; Au2's d orbitals hold 9.65 electrons, and dxy + dx²−y² − (dxz + dyz)/2 − dz² is +0.01, with z along the axis of Vzz. These counts move charge from anions to cations, so they compare only between sites with like neighbours, and to about 0.03 electron. A positive imbalance makes Vzz more positive, but uneven p orbitals, which aren't counted, often outweigh it.", "The gradient at Au1 and Au2 is less sure than the known error says. Those of linear gold(I) were 11 to 38% too small, and those of square-planar gold(III) up to 1.9 mm/s off, most of all where the measured one is near zero.", "At Sr1, Sr2 and Ga, a coarser mesh of k-points may change the gradient by up to a quarter, or by 0.04 × 10²¹ V/m² where it is small."]}, "run_times": {"this_property": ["r²SCAN single point with electric field gradients (11 atoms, 960 k-points): 2.2 min on 4 vCPUs (Intel Xeon).", "r²SCAN single point with electric field gradients on a coarser k-mesh as a check (11 atoms, 432 k-points): 42 s on 4 vCPUs (Intel Xeon).", "r²SCAN single point (11 atoms, 432 k-points): 45 s on 4 vCPUs (AMD EPYC).", "Together these used 15 vCPU-minutes."]}}